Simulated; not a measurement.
{"formula": "ScCuAuGa", "space_group": "F-43m", "property": "relaxed structure and formation energy", "method": {"name": "r²SCAN", "program": "our DFT code", "known_error": "On alloys and other crystals with few anions or none in our tests, it missed measured formation enthalpies by 0.05 eV per atom and volumes by 1.5% on average. Its competing phases and elements may have used any of our builds. Put on one zero, their energies agreed within 0.13 meV per atom in nine of ten, but about one magnetic run in fifty ended in another state."}, "notes": ["A learned potential took the relaxation's first steps, and DFT finished it. No distortion of lower symmetry was looked for, except any that an order of spins or orbitals brings, so the crystal may be unstable against one.", "The values with spin–orbit coupling rest on a further run, with no atom moved. All the others leave it out. In our tests on six compounds, our DFT code and VASP differed by 0.01 eV per atom on average in the coupling's effect on the formation energy.", "The hull is built from a list of measured and predicted phases of these elements, in the same method. Most of those were relaxed by a learned potential and then loosely by DFT, which in a few left the potential's cell as it was.", "In our tests the cohesive energies of 22 transition metals missed by 0.4 eV per atom on average, and a compound carries its elements' errors in proportion.", "The states at the Fermi level are averaged over about 0.1 eV.", "The formation energy is relative to hcp Sc (ferromagnetic in r²SCAN, unlike the real metal; the moments lower that metal by about 40 meV per Sc atom), fcc Cu, fcc Au and α-Ga.", "Our list of phases has no other structure of this formula, so none was compared."], "values": {"formation_energy_eV_per_atom": -0.501, "energy_above_hull_meV_per_atom": 103, "cohesive_energy_eV_per_atom": 4.05, "band_gap_eV": 0.0, "states_at_fermi_level_per_eV_per_atom": 0.34, "unenhanced_sommerfeld_coefficient_mJ_per_K2_per_mol_of_atoms": 0.8, "density_g_per_cm3": 9.65, "volume_Å3_per_atom": 16.14, "magnetic_order": "none", "formation_energy_with_spin_orbit_eV_per_atom": -0.517, "band_gap_with_spin_orbit_eV": 0.0, "states_at_fermi_level_with_spin_orbit_per_eV_per_atom": 0.36, "dimensions_of_bonding": 3, "is_polar": false, "nearest_neighbours_Å": {"Au–Ga": 2.76, "Sc–Cu": 2.76}, "neighbours": {"Sc": "4 Cu at 2.76 Å, 4 Au at 2.76 Å and 6 Ga at 3.18 Å", "Cu": "4 Sc at 2.76 Å, 4 Ga at 2.76 Å and 6 Au at 3.18 Å", "Au": "4 Ga at 2.76 Å, 4 Sc at 2.76 Å and 6 Cu at 3.18 Å", "Ga": "4 Au at 2.76 Å, 4 Cu at 2.76 Å and 6 Sc at 3.18 Å"}, "lowest_mixture_of_other_formulas": [{"formula": "ScAuGa", "space_group": "Imm2", "share_of_atoms": 0.75, "formation_energy_eV_per_atom": -0.805, "structure_is_by_analogy": true}, {"formula": "Cu", "share_of_atoms": 0.25}], "energy_above_that_mixture_meV_per_atom": 103}, "structure": {"cell": {"a": 6.367}, "sites": [["Sc", "4a", 0, 0, 0], ["Cu", "4c", 0.25, 0.25, 0.25], ["Au", "4d", 0.75, 0.75, 0.75], ["Ga", "4b", 0.5, 0.5, 0.5]], "relaxed_in": "r²SCAN", "before_relaxation": {"source": "a calculated one from the Open Quantum Materials Database", "space_group": "F-43m", "cell": {"a": 6.428}, "sites": [["Sc", "4a", 0, 0, 0], ["Cu", "4c", 0.25, 0.25, 0.25], ["Au", "4d", 0.75, 0.75, 0.75], ["Ga", "4b", 0.5, 0.5, 0.5]]}}, "notes_on_the_results": {"notes": ["No lower state came from starting with parallel spins."]}, "run_times": {"relaxation_and_ground_state": ["The learned potential PET-MAD, first guess at the structure, which DFT may not use (4 atoms): 16 s on 4 vCPUs (AMD EPYC).", "Our DFT code, r²SCAN single point, 4 runs (4 atoms): from 5 s (8×8×8 k-mesh, light settings) to 6 s (8×8×8 k-mesh, spin-polarised, light settings) on 4 vCPUs (AMD EPYC), summing to 23 s.", "Our DFT code, r²SCAN relaxation, 2 runs (4 atoms): 8 s (8×8×8 k-mesh, 2 steps) and 17 s (15×15×15 k-mesh, 4 steps) on 4 vCPUs (AMD EPYC).", "Our DFT code, r²SCAN single point with band energies (4 atoms, 9×9×9 k-mesh, bands at 132 k-points): 11 s on 4 vCPUs (Intel Xeon).", "Our DFT code, r²SCAN single point with density of states (4 atoms, 13×13×13 k-mesh): 11 s on 4 vCPUs (AMD EPYC).", "Our DFT code, r²SCAN+SOC single point with density of states (4 atoms, 13×13×13 k-mesh): 13 s on 16 vCPUs (AMD EPYC).", "Together these used 9.2 vCPU-minutes."]}}